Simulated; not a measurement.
{"formula": "PtIn3Ga", "space_group": "C2/m", "property": "orbital make-up of the electronic states", "method": {"name": "r²SCAN, with Löwdin's projections of the states", "program": "our DFT code", "known_error": "In our tests on 61 crystals, our DFT code and VASP agreed within 0.05 eV on a centre and 1 point on a share nine times in ten, but another choice of orbitals often changes a share by 10 to 60% of itself, and typically moves a centre by 0.1 eV, or by 0.3 for an early metal's d and 0.7 for a metal's p."}, "notes": ["Our DFT code projects the states on free atoms' orbitals, made orthogonal by Löwdin's method, and our own script averages over energy, so counts and shares are approximate.", "A shell's centre is the mean energy of the middle 80% of its filled states, over all its element's atoms, and its marks are the means around their 10% and 90% points. Its count includes its share of the bonds, so a formally empty shell has one too.", "Energies are from the Fermi level, and states are counted down to −12 eV, or −17 for In 5s, In 5p, Ga 4s and Ga 4p. A shell may have gaps between its marks, so its centre is a mean and needn't be a level. Weight in a distant band can pull a mark far out, and the centre too.", "Densities of states are of both spins, and are converged to about 5%, except beside narrow peaks and in dips. Those at the Fermi level are averaged over about 0.1 eV, so beside a steep edge they take in its tail.", "The rest of the states lies in shells that aren't named, such as most elements' outer s, or in no orbital, as between the atoms. Most metals' empty p shells aren't projected on, so their neighbours' counts and shares take in part of that weight.", "These states are calculated without spin–orbit coupling, which would split In 5p and Pt 5d."], "structure": {"cell": {"a": 9.49, "b": 8.846, "c": 6.504, "beta": 124.01}, "sites": [["Pt", "4i", 0.2394, 0, 0.3407], ["In", "4i", 0.4627, 0, 0.1961], ["In", "8j", 0.2026, 0.195, 0.6716], ["Ga", "4i", 0.0759, 0, 0.8673]], "relaxed_in": "r²SCAN", "starting_structure": "a calculated one from the Alexandria database"}, "values": {"filled_shells": {"Pt 5d": {"electrons_per_atom": 9.0, "centre_eV": -3.75, "lower_mark_eV": -5.3, "upper_mark_eV": -2.1}, "In 5s": {"electrons_per_atom": 1.2, "centre_eV": -5.15, "lower_mark_eV": -8.8, "upper_mark_eV": -1.3}, "In 5p": {"electrons_per_atom": 1.8, "centre_eV": -3.6, "lower_mark_eV": -8.1, "upper_mark_eV": -0.5}, "Ga 4s": {"electrons_per_atom": 1.1, "centre_eV": -6.43, "lower_mark_eV": -9.4, "upper_mark_eV": -1.7}, "Ga 4p": {"electrons_per_atom": 2.0, "centre_eV": -3.66, "lower_mark_eV": -7.8, "upper_mark_eV": -0.7}}, "states_at_the_fermi_level_per_eV_per_atom": 0.36, "mean_states_per_eV_per_atom_in_ranges_from_the_fermi_level": {"−1.5 to 0 eV": 0.42, "−0.3 to 0 eV": 0.38, "0 to 0.3 eV": 0.35, "0 to 1.5 eV": 0.35}, "shares_at_the_fermi_level_percent": {"In 5p": 53, "In 5s": 15, "Ga 4p": 13, "Pt 5d": 10, "Ga 4s": 4, "the rest": 5}, "states_at_the_fermi_level_per_eV_per_atom_of_its_element": {"Pt 5d": 0.18, "In 5s": 0.091, "In 5p": 0.32, "Ga 4s": 0.073, "Ga 4p": 0.23}}, "ground_state": {"method": "r²SCAN", "program": "our DFT code", "energy_above_hull_meV_per_atom": 105, "magnetic_order": "none"}, "notes_on_the_results": {"notes": ["Within 1.5 eV of the Fermi level the density of states, per eV and atom and averaged over about 0.1 eV, is highest (0.48) at −0.80 eV. Within 1.5 eV of the Fermi level it is lowest (0.32) at +0.35 eV."]}, "run_times": {"this_property": ["Our DFT code, r²SCAN single point with density of states (10 atoms, 252 k-points, 1,452-point k-mesh for the density of states): 38 s on 16 vCPUs (AMD EPYC)."]}}